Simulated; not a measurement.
{"formula": "Te6O11Cl2", "space_group": "Cmcm", "property": "Bader charges", "method": {"name": "r²SCAN+rVV10, with Bader's analysis of the density", "program": "our DFT code", "known_error": "In our tests on over 100 crystals, our DFT code's and VASP's mean charges of an element differed by 0.01 e in the median, and by about 0.3 e at most, in perchlorates, where our DFT code's match a calculation with all the electrons."}, "notes": ["Sites are numbered by element in the order of the structure's list, and are given only where an element's atoms differ by 0.05 e or more.", "A Bader charge is not an oxidation state: in a salt it's usually smaller, and in an alloy it also counts how the atoms share the space.", "Our own script averages the atoms' charges, and gives any maximum of the density on a bond between two like atoms of a non-metal or metalloid to those atoms.", "The values leave out spin–orbit coupling.", "The remaining notes are on the crystal's structure and ground state.", "The gap in r²SCAN+rVV10 is typically 20 to 30% too narrow, by our tests.", "With spin–orbit coupling a gap in r²SCAN+rVV10 is usually too narrow, so it needn't be nearer the real one than the gap without."], "caution": "The crystal's structure or ground state is in some doubt; see the notes after the results.", "structure": {"cell": {"a": 11.728, "b": 6.833, "c": 15.199}, "sites": [["Te", "8f", 0, 0.0804, 0.139], ["Te", "16h", 0.1573, 0.3679, 0.5882], ["Cl", "8g", 0.1649, 0.3038, 0.25], ["O", "4c", 0, 0.9371, 0.25], ["O", "8f", 0, 0.4214, 0.6152], ["O", "16h", 0.1203, 0.0765, 0.5936], ["O", "16h", 0.1517, 0.3351, 0.0366]], "relaxed_in": "r²SCAN+rVV10", "starting_structure": "a measured one from the Crystallography Open Database"}, "values": {"mean_charges_e": {"Te": 2.46, "Cl": -0.67, "O": -1.22}, "charges_of_unlike_sites_e": {"Te1": 2.43, "Te2": 2.48, "O1": -1.19, "O2": -1.25, "O3": -1.23, "O4": -1.2}, "mean_basin_volumes_Å3": {"Te": 16.1, "Cl": 28.4, "O": 13.7}}, "ground_state": {"method": "r²SCAN+rVV10", "program": "our DFT code", "energy_above_hull_meV_per_atom": 0, "magnetic_order": "none"}, "notes_on_the_results": {"notes": ["The remaining notes are on the crystal's structure and ground state.", "The crystal's relaxation began in space group P2_1/m with 38 atoms in the primitive cell, and ended within 0.03 Å of the higher symmetry of space group Cmcm.", "The ground state's band edges weren't searched for again with spin–orbit coupling, so its gap with that may be too wide."]}, "run_times": {"this_property": ["Our DFT code, r²SCAN+rVV10 single point with Bader charges (38 atoms, 64 k-points): 48 s on 16 vCPUs (AMD EPYC)."]}}